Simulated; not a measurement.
{"formula": "BiP2O7", "space_group": "P2_1", "property": "plasma frequency and Fermi velocity", "method": {"name": "r²SCAN", "program": "The DFT code and BoltzTraP2 26.3.1", "known_error": "In our tests on 28 metals, its plasma frequencies missed the measured ones by 13% in the median and were mostly too high, most of all in the magnets Fe and FeSn, at 1.7 and 2.6 times the measured."}, "notes": ["BoltzTraP2 interpolated the bands from 1474 irreducible k-points. The sums over the Fermi surface are at 300 K, without spin–orbit coupling. The plasma frequency is Drude's, unscreened. All electrons are taken to have one mean free path λ, which isn't calculated. Correlations that make electrons heavier are left out."], "caution": "Some of these results are doubtful; see the notes after them.", "values": {"plasma_frequency_eV": 1.48, "rms_fermi_velocity_1e5_m_per_s": 2.12, "resistivity_times_mean_free_path_1e-16_ohm_m2": 52.4, "lowest_plasma_frequency_eV": 0.4, "highest_plasma_frequency_eV": 2.13, "resistivity_times_mean_free_path_along_best_axis_1e-16_ohm_m2": 27.0, "resistivity_times_mean_free_path_along_worst_axis_1e-16_ohm_m2": 480}, "structure": {"cell": {"a": 5.111, "b": 8.579, "c": 7.375, "beta": 110.13}, "sites": [["Bi", "2a", 0.2164, 0, 0.225], ["P", "2a", 0.2012, 0.7319, 0.5982], ["P", "2a", 0.4072, 0.3166, 0.017], ["O", "2a", 0.059, 0.2004, 0.3502], ["O", "2a", 0.1103, 0.8298, 0.4159], ["O", "2a", 0.2167, 0.4579, -0.0276], ["O", "2a", 0.2586, 0.1605, -0.0017], ["O", "2a", 0.3576, 0.584, 0.5855], ["O", "2a", 0.3998, 0.8098, 0.1014], ["O", "2a", 0.4058, 0.8422, 0.7611]], "relaxed_in": "r²SCAN", "starting_structure": "a calculated one from the Materials Project"}, "ground_state": {"method": "r²SCAN", "program": "dft", "energy_above_hull_meV_per_atom": 109, "magnetic_order": "none"}, "notes_on_the_results": {"notes": ["The plasma frequency is 2.13 eV along b, 1.36 at 6° from [10−1] and 0.40 at 16° from [101], with a root mean square of 1.48. On their own k-mesh, these sums have 0.28 states per eV and atom at the Fermi level.", "The resistivity times λ is 27.0 × 10⁻¹⁶ Ω m² along b, 55.4 at 6° from [10−1] and 480 at 16° from [101], with a harmonic mean of 52.4.", "In this method it has few carriers, whose number rests on a slight overlap of the bands, so these figures are only rough.", "The remaining notes are on the crystal's structure and ground state.", "By the formula's charges, its Bi has a partly filled s shell, so in the real crystal those ions may split into two valences and open a gap. In our tests BaBiO₃, SrBiO₃ and BiO₂ were metals with one Bi site, but had gaps in lower forms with two."]}, "run_times": {"this_property": ["r²SCAN single point with band energies, 8 runs (20 atoms, 144 k-points): from 23 s (bands at 84 k-points) to 76 s (bands at 320 k-points) on 16 vCPUs (AMD EPYC), summing to 7.0 min.", "BoltzTraP2, band interpolation and Boltzmann transport, 4 runs (20 atoms, 2 bands): from 2 s (84 irreducible k-points) to 11 s (1,474 irreducible k-points) on 4 vCPUs (AMD EPYC), summing to 18 s.", "Together these used 1.9 vCPU-hours."]}}